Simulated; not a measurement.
{"formula": "C32H28Cl2CuN4O2", "space_group": "P-1", "property": "effective masses", "method": {"name": "r²SCAN+rVV10 without spin–orbit coupling or phonons, as the bare bands' conductivity masses, averaged over each edge's carriers at 300 K", "program": "The DFT code and BoltzTraP2 26.3.1"}, "notes": ["A carrier's mass is the harmonic mean over directions.", "The distance to the next band is the least at one k-point, among the states within 0.1 eV of the edge.", "A density-of-states mass is that of one band with both spins which would hold as many carriers.", "The moments are held in their order, which a real crystal may have lost at 300 K. Another order, even of nearly the same energy, can halve or double a heavy mass.", "Values are capped at 50 mₑ. A heavier mass is only rough, and the interpolation's noise can make it far too light.", "Coordinates of k are in the reciprocal axes of the conventional cell.", "The remaining notes are on the crystal's structure and ground state.", "r²SCAN binds monovalent Cu in halides too weakly against divalent Cu and the metal, by 0.3 to 0.5 eV for each Cu atom in our tests against measurement. So it makes the real CuCl, CuBr and CuI unstable, and halides with less Cu too stable.", "Without a U, the gap in r²SCAN+rVV10 of a compound with moments on an open d shell can be several times too narrow.", "r²SCAN+rVV10 can choose the wrong magnetic order, or give one to a crystal that really has none."], "caution": "Some of these results are doubtful; see the notes after them.", "structure": {"cell": {"a": 8.703, "b": 8.943, "c": 9.635, "alpha": 75.11, "beta": 67.39, "gamma": 79.73}, "sites": [["N", "2i", 0.0983, 0.8233, 0.1261], ["N", "2i", 0.2016, 0.5333, 0.9148], ["H", "2i", 0.0586, 0.2451, 0.3524], ["H", "2i", 0.1011, 0.2689, 0.5881], ["H", "2i", 0.1449, 0.5463, 0.7226], ["H", "2i", 0.1882, 0.3522, 0.8197], ["H", "2i", 0.1873, 0.8736, 0.6224], ["H", "2i", 0.2618, 0.5628, 0.3478], ["H", "2i", 0.3532, 0.4704, 0.7069], ["H", "2i", 0.3464, 0.9519, 0.1297], ["H", "2i", 0.393, 0.2492, 0.9485], ["H", "2i", 0.3777, 0.1857, 0.4803], ["H", "2i", 0.3964, 0.9646, 0.3642], ["H", "2i", 0.4232, 0.7554, 0.6369], ["H", "2i", 0.4261, 0.371, 0.4728], ["H", "2i", 0.5009, 0.1587, 0.1625], ["Cu", "1a", 0, 0, 0], ["C", "2i", 0.0062, 0.7829, 0.4041], ["C", "2i", 0.0315, 0.795, 0.5344], ["C", "2i", 0.1194, 0.6725, 0.9444], ["C", "2i", 0.1208, 0.8399, 0.2596], ["C", "2i", 0.1451, 0.692, 0.0856], ["C", "2i", 0.1712, 0.8612, 0.5201], ["C", "2i", 0.2223, 0.4716, 0.7835], ["C", "2i", 0.2334, 0.5492, 0.1385], ["C", "2i", 0.2599, 0.9082, 0.2439], ["C", "2i", 0.2702, 0.4588, 0.0277], ["C", "2i", 0.2858, 0.9159, 0.3754], ["C", "2i", 0.2904, 0.4949, 0.2612], ["C", "2i", 0.3651, 0.3181, 0.0342], ["C", "2i", 0.3848, 0.3518, 0.2714], ["C", "2i", 0.4224, 0.2674, 0.1565], ["C", "2i", 0.4445, 0.2856, 0.4035], ["O", "2i", 0.0381, 0.764, 0.8756], ["Cl", "2i", 0.261, 0.0541, 0.8275]], "relaxed_in": "r²SCAN+rVV10", "starting_structure": "a measured one from the Crystallography Open Database"}, "values": {"electron_mass_mₑ": 9.8, "electron_masses_by_direction_mₑ": {"at 9° from a": 4.6, "at 17° from [011]": 19, "at 19° from [01−1]": 29}, "electron_density_of_states_mass_mₑ": 7.9, "effective_density_of_conduction_states_at_300_K_per_cm3": 5.5e+20, "conduction_bottom_at": "zone-boundary point k = (0, 0.5, 0.5)", "distance_to_the_next_conduction_band_of_its_spin_eV": 0.0, "distance_to_the_conduction_bottom_of_the_other_spin_eV": 0.0, "hole_mass_mₑ": 22, "hole_masses_by_direction_mₑ": {"along c": 9.1, "at 12° from the normal to the bc plane": 49, "at 17° from the normal to the ac plane": "over 50"}, "hole_density_of_states_mass_mₑ": 8.7, "effective_density_of_valence_states_at_300_K_per_cm3": 6.4e+20, "valence_top_at": "zone-boundary point k = (0.5, 0, 0)", "distance_to_the_next_valence_band_of_its_spin_eV": 0.35, "distance_to_the_valence_top_of_the_other_spin_eV": 0.37}, "ground_state": {"method": "r²SCAN+rVV10", "program": "dft", "energy_above_hull_meV_per_atom": 204, "magnetic_order": "ferromagnetic", "kind_of_order_is_decided_in_this_method": false}, "notes_on_the_results": {"notes": ["The conduction band comes within 0.02 eV of its bottom at the zone-boundary point k = (0, 0.5, 0) too.", "The valence band comes within 0.02 eV of its top at the zone-boundary point k = (0, 0.5, 0) too.", "Holes, whose edge lies at the zone-boundary point k = (0.5, 0, 0): 9.10 mₑ along c, 48.8 at 12° from the normal to the bc plane and 200 at 17° from the normal to the ac plane, with a harmonic mean of 22.2. Their band comes within 0.02 eV of that edge at the zone-boundary point k = (0, 0.5, 0), where the gap counts as direct. Their density-of-states mass, that of one band with both spins which would hold as many carriers as all their valleys do, is 8.70 mₑ. At the edge's own wavevector, the next band of its spin lies 0.40 eV lower. Among the states within 0.1 eV of the edge, that vertical distance falls to about 0.35 eV. The other spin's edge lies about 0.37 eV lower.", "HSE06 puts the conduction bottom at zone-boundary point k = (0, 0.5, 0), so the electrons' masses may differ from these.", "HSE06 puts the valence top at zone-boundary point k = (0.5, 0.5, 0), so the holes' masses may differ from these.", "The gap of these bands, 1.35 eV, is well under HSE06's, 2.48, but HSE06 can overstate the gaps of such compounds, so either may be the nearer.", "The remaining notes are on the crystal's structure and ground state.", "The magnetic order is undecided, since the lowest states are too close to rank with confidence. The spins lie 8.7 Å or more apart and hardly couple, so they would be paramagnetic at all but the lowest temperatures."], "on_the_method": {"known_error": "We have no test on magnets or on crystals of molecules or on bands as narrow as its electrons' and holes', whose masses depend strongly on the functional, and whose real carriers often hop as small polarons."}}, "run_times": {"this_property": ["r²SCAN+rVV10 single point with band energies, 5 runs (69 atoms, 72 k-points, spin-polarised): from 46 s (bands at 28 k-points) to 8.2 min (bands at 320 k-points) on 16 vCPUs, summing to 19 min.", "BoltzTraP2, band interpolation and Boltzmann transport (69 atoms, 8 bands, 327 irreducible k-points): 3 s on 4 vCPUs (AMD EPYC).", "Together these used 5.1 vCPU-hours."]}}